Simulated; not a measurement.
{"formula": "Ba3CoO4", "space_group": "C2/c", "property": "dielectric response", "method": {"name": "r²SCAN+U (U = 2.3 eV on Co) finite displacements for the vibrations and the Born charges, by forces and Berry phases, and HSE06 perturbation theory for the electronic permittivity, at 0 K, in its magnetic order", "program": "dft", "known_error": "In our tests of this method on magnetic insulators in which HSE06 gave a value, most of them with a U, the electronic permittivity was typically 5% from the measured one (12 crystals, whose mean errors reached 10%), and the static one typically 7% (15, many measured at room temperature, whose mean errors reached 21%)."}, "notes": ["Perturbation theory here doesn't take r²SCAN with spin, so the electronic permittivity is HSE06's, on the same structure.", "The indices and the reflectance, at normal incidence, hold well below the gap and above the vibrations, and the polarisability is by Clausius and Mossotti's relation. A single permittivity is a mean over directions, and the single index and the reflectance follow from the mean electronic permittivity. The principal indices are listed lowest first, and the birefringence is their spread.", "Tensors have x along a and y in the plane of a and b, and a Born tensor is that of the atom at its site's listed position, with a row for each direction of the field. An element's sites are numbered in the structure's order.", "The listed frequencies are harmonic, at Γ and transverse, with each degenerate set given once, and a negative one is imaginary. Stability away from Γ wasn't calculated.", "The remaining notes are on the crystal's structure and ground state.", "In our tests on oxides, the gap in r²SCAN with a U missed measured ones by 0.5 eV on average, and was about as often too wide as too narrow.", "r²SCAN+U can choose the wrong magnetic order, or give one to a crystal that really has none.", "With a U, an order of the d orbitals can distort a crystal far more than it really does."], "caution": "Some of these results are doubtful; see the notes after them.", "structure": {"cell": {"a": 11.942, "b": 7.858, "c": 7.214, "beta": 118.21}, "sites": [["Ba", "4e", 0, 0.6681, 0.25], ["Ba", "8f", 0.2055, 0.0378, 0.6635], ["Co", "4e", 0, 0.2578, 0.25], ["O", "4c", 0.25, 0.25, 0], ["O", "4e", 0, 0.0153, 0.25], ["O", "8f", 0.1181, 0.3615, 0.4889]], "relaxed_in": "r²SCAN+U (U = 2.3 eV on Co)", "starting_structure": "a guess, made by putting other elements into another crystal's structure, and relaxing or resizing it with learned potentials"}, "values": {"static_permittivity": null, "electronic_permittivity": 3.98, "ionic_permittivity": null, "refractive_index": 1.99, "principal_refractive_indices": [1.958, 1.99, 2.034], "birefringence": 0.076, "reflectance_below_the_gap": 0.11, "electronic_polarisability_Å3_per_formula_unit": 17.7, "static_permittivity_tensor": null, "electronic_permittivity_tensor": [[3.88, 0, 0.11], [0, 3.96, 0], [0.11, 0, 4.09]], "born_charges_e": [{"site": "Ba1", "mean": 2.72, "tensor": [[2.8, 0, 0.06], [0, 2.9, 0], [-0.05, 0, 2.44]]}, {"site": "Ba2", "mean": 2.76, "tensor": [[2.73, -0.23, -0.02], [-0.13, 2.68, -0.08], [0.05, -0.16, 2.88]]}, {"site": "Co", "mean": 1.89, "tensor": [[0.19, 0, 1.57], [0, 1.93, 0], [1.52, 0, 3.55]]}, {"site": "O1", "mean": -2.75, "tensor": [[-2.67, 0.04, -0.12], [-0.11, -2.8, -0.14], [-0.12, 0.25, -2.78]]}, {"site": "O2", "mean": -2.53, "tensor": [[-2.06, 0, -0.38], [0, -2.96, 0], [-0.44, 0, -2.57]]}, {"site": "O3", "mean": -2.43, "tensor": [[-1.86, -0.18, -0.55], [-0.31, -2.22, -0.39], [-0.5, -0.24, -3.2]]}], "infrared_active_frequencies_cm-1": [-229, 67, 67, 85, 102, 113, 126, 128, 135, 148, 158, 165, 173, 183, 212, 217, 221, 234, 260, 327, 353, 523, 543, 611], "permittivity_that_each_adds": null, "other_optical_frequencies_cm-1": [-181, 57, 63, 72, 73, 89, 95, 109, 122, 135, 160, 164, 166, 211, 212, 235, 257, 273, 511, 518, 597], "highest_polar_longitudinal_frequency_cm-1": 624}, "ground_state": {"method": "r²SCAN+U", "program": "dft", "energy_above_hull_meV_per_atom": 17, "magnetic_order": "ferromagnetic", "kind_of_order_is_decided_in_this_method": false}, "notes_on_the_results": {"notes": ["The static permittivity is too unsure to count as a result. A vibration at Γ is imaginary, at 229i cm⁻¹, so in r²SCAN+U the crystal would distort, unless zero-point motion or heat holds it. The ions' response holds only at a minimum. Moving the atoms along the vibration at 229i cm⁻¹ would lower the space group to Cc. From the electrons and the real vibrations alone, the static permittivity would be 18.3 along b, and from 17.5 to 28.3 in the plane of a and c, with a mean of 21.4. That leaves out a polar vibration that came out imaginary or at zero, so a real crystal's value may be far higher for a field along that vibration's dipole.", "The lowest optical vibration's kinetic energy is 67% O and 30% Co, and the highest one's 99% O.", "By site, the lowest vibration's kinetic energy is 42% O2, 30% Co and 22% O3.", "The structure's symmetry forbids piezoelectricity.", "For comparison, the crystal was relaxed again and calculated wholly in PBEsol, with a U of 3.32 eV on Co. Its volume there is 3.3% smaller. Its gap on the k-mesh is then 2.10 eV. That gives a mean electronic permittivity of 4.72 and no firm static one, with the lowest vibration at 71i cm⁻¹. That relaxation, and any run in PBEsol with phonons or Berry phases, count in this record's times, but not in its values.", "The remaining notes are on the crystal's structure and ground state.", "The crystal's relaxation began in space group R-3c with 16 atoms in the primitive cell, and didn't keep that symmetry.", "The magnetic order is undecided, since the lowest states are too close to rank with confidence.", "The gap depends on the order: in r²SCAN+U and on the same k-points, another state, with opposed spins and no net moment, has a gap that is 0.09 eV wider."]}, "run_times": {"this_property": ["r²SCAN+U finite-difference Γ-point phonons with their ground state (16 atoms, 48 k-points, spin-polarised): 13 min on 16 vCPUs (Intel Xeon).", "r²SCAN+U single point with Berry-phase polarisation, 25 runs (16 atoms, 4×4×4 k-mesh, spin-polarised): 20 to 81 s each on 16 vCPUs, summing to 18 min.", "HSE06 single point (16 atoms, 18 k-points, spin-polarised): 3.0 min on 16 vCPUs (Intel Xeon).", "HSE06 DFPT permittivity and Born charges with their ground state (16 atoms, 18 k-points, further k-points of its own for the field's response, spin-polarised): 7.5 min on 32 vCPUs (Intel Xeon).", "PBEsol+U single point, 4 runs (16 atoms, spin-polarised): from 10 s (24 k-points, light settings) to 17 s (36 k-points) on 4 vCPUs (AMD EPYC), summing to 53 s.", "PBEsol+U search for the lowest filling of the orbitals, 2 runs (16 atoms, 2×2×2 k-mesh, spin-polarised, light settings): 7 to 27 s each on 4 vCPUs (AMD EPYC).", "PBEsol+U relaxation, 2 runs (16 atoms, spin-polarised): 18 s (144 k-points, 2 steps) and 21 s (36 k-points, 10 steps) on 16 vCPUs (AMD EPYC).", "PBEsol+U single point with band energies, 3 runs (16 atoms, 144 k-points, spin-polarised): from 18 s (bands at 36 k-points) to 23 s (bands at 93 k-points) on 16 vCPUs (AMD EPYC), summing to 61 s.", "PBEsol+U DFPT Γ-point phonons, permittivity and Born charges with their ground state (16 atoms, 48 k-points, 96-point k-mesh for the field's response in a reduced basis, spin-polarised): 19 min on 16 vCPUs (Intel Xeon).", "Together these used 19 vCPU-hours."]}}